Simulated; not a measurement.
{"material": "amorphous BLaO₃ on 4H-SiC", "family": "amorphous insulators on GaN and silicon carbide", "design": {"channel": "4H-SiC", "host": "La", "guest": "B", "share": 0.5, "nitrogen": 0}, "what": "one periodic stack of amorphous BLaO₃ and 4H-SiC(0001), with two interfaces", "formula": "La20B20C120H24O72Si120", "method": "Quenched from the melt with the learned potential PET-MAD, and partly relaxed in r²SCAN with the channel's inner planes held. The barriers use this stack's line-up, HSE06 edges for the channel, and dielectric-dependent PBE0 edges for the vibrating glass. The channel is two mirrored halves, whose backs are capped with hydrogen and face each other across a gap.", "check_against_measurements": {"summary": "Barriers for holes were compared with 18 photoemission values from three groups, mostly of simple oxides on GaN. A change of insulator within one group's values was 0.63 eV off, against 1.03 eV for predicting no change, but among the metal oxides alone it was hardly better than predicting no change. Barriers for electrons failed the same check (1.6 eV off, no better than no change), and oxynitrides, the interface's own dipole and the other properties are unchecked.", "properties": {"barrier for holes": {"bar": "missed, with an error in a change of 0.63 eV, where 0.5 was allowed and predicting no change gives 1.03", "least_change_taken_as_resolved": "0.65 eV"}}, "failed": {"barrier for electrons": "an error in a change of 1.63 eV, against a bar of 0.50 and 1.60 for predicting no change"}}, "known_limit": "Against 12 measured cases on GaN and SiC, ten of this method's conduction edges were within about 0.8 eV, as often high as low. MgO's was about 3 eV too low, and that of an oxide of Al and Ti 1.5 eV too high. So a change in the barrier for electrons between insulators was no better than predicting none.", "caveats": ["By our own rule, a cell is partly crystallised if its cations' strongest Bragg peak is over half a perfect crystal's. Glassy ones have 0.15 to 0.4 of it, and some lie between.", "The hybrid's gaps of these glasses can miss those of real films by about 2 eV either way. Silica's is 9.9 eV against a measured 8.9 (Afanas'ev and Stesmans, 2000), and MgO's barriers on GaN are 2.3 eV for holes and 0.1 for electrons, against a measured 1.2 and 2.8 (Supardan and colleagues, 2019)."], "quench_ps": 14.1, "partly_crystallised": false, "strongest_bragg_peak_of_the_cations": 0.199, "barriers_ev": {"electrons": 2.075, "holes": 1.56}, "r2scan_gap_at_one_k_point_ev": 2.561, "largest_force_left_ev_angstrom": 0.082, "structure_from_learned_potential": {"lattice_angstrom": [[9.228, 5.328, 0.0], [-9.228, 5.328, 0.0], [0.0, 0.0, 45.614]], "sites_fractional": [["Si", 0.9939, 0.4928, 0.6], ["Si", 0.158, 0.8306, 0.5997], ["Si", 0.9991, 0.0038, 0.6015], ["Si", 0.1662, 0.3372, 0.6021], ["Si", 0.3335, 0.6721, 0.6013], ["Si", 0.3341, 0.1705, 0.5995], ["Si", 0.5007, 0.4947, 0.6015], ["Si", 0.6614, 0.8302, 0.602], ["Si", 0.4957, 0.995, 0.5992], ["Si", 0.658, 0.3301, 0.5999], ["Si", 0.8354, 0.668, 0.5995], ["Si", 0.8316, 0.1708, 0.5988], ["C", 0.1618, 0.6639, 0.588], ["C", 0.3284, 0.9977, 0.5877], ["C", 0.1656, 0.169, 0.5877], ["C", 0.3359, 0.5041, 0.5889], ["C", 0.4982, 0.8321, 0.586], ["C", 0.4972, 0.3327, 0.5849], ["C", 0.6661, 0.665, 0.5881], ["C", 0.8301, 0.0002, 0.5884], ["C", 0.6614, 0.1646, 0.5867], ["C", 0.8296, 0.4974, 0.5872], ["C", 0.9973, 0.8365, 0.5861], ["C", 0.9996, 0.3328, 0.5857], ["Si", 0.1658, 0.6658, 0.5457], ["Si", 0.3323, 0.9995, 0.5455], ["Si", 0.1663, 0.1673, 0.5459], ["Si", 0.3341, 0.5009, 0.5464], ["Si", 0.4999, 0.8327, 0.5452], ["Si", 0.4995, 0.3336, 0.5446], ["Si", 0.6662, 0.6661, 0.546], ["Si", 0.8329, 0.9998, 0.546], ["Si", 0.6655, 0.1662, 0.5452], ["Si", 0.8324, 0.4994, 0.5455], ["Si", 0.9996, 0.8344, 0.5451], ["Si", 0.0004, 0.3333, 0.545], ["C", 0.1667, 0.5, 0.5319], ["C", 0.3333, 0.8333, 0.5319], ["C", 0.1667, 1.0, 0.5319], ["C", 0.3333, 0.3333, 0.5319], ["C", 0.5, 0.6667, 0.5319], ["C", 0.5, 0.1667, 0.5319], ["C", 0.6667, 0.5, 0.5319], ["C", 0.8333, 0.8333, 0.5319], ["C", 0.6667, 1.0, 0.5319], ["C", 0.8333, 0.3333, 0.5319], ["C", 0.0, 0.6667, 0.5319], ["C", 0.0, 0.1667, 0.5319], ["Si", 0.1667, 0.5, 0.4904], ["Si", 0.3333, 0.8333, 0.4904], ["Si", 0.1667, 1.0, 0.4904], ["Si", 0.3333, 0.3333, 0.4904], ["Si", 0.5, 0.6667, 0.4904], ["Si", 0.5, 0.1667, 0.4904], ["Si", 0.6667, 0.5, 0.4904], ["Si", 0.8333, 0.8333, 0.4904], ["Si", 0.6667, 1.0, 0.4904], ["Si", 0.8333, 0.3333, 0.4904], ["Si", 0.0, 0.6667, 0.4904], ["Si", 0.0, 0.1667, 0.4904], ["C", 0.1667, 0.6667, 0.4766], ["C", 0.3333, 0.0, 0.4766], ["C", 0.1667, 0.1667, 0.4766], ["C", 0.3333, 0.5, 0.4766], ["C", 0.5, 0.8333, 0.4766], ["C", 0.5, 0.3333, 0.4766], ["C", 0.6667, 0.6667, 0.4766], ["C", 0.8333, 0.0, 0.4766], ["C", 0.6667, 0.1667, 0.4766], ["C", 0.8333, 0.5, 0.4766], ["C", 0.0, 0.8333, 0.4766], ["C", 0.0, 0.3333, 0.4766], ["Si", 0.1667, 0.6667, 0.4352], ["Si", 0.3333, 0.0, 0.4352], ["Si", 0.1667, 0.1667, 0.4352], ["Si", 0.3333, 0.5, 0.4352], ["Si", 0.5, 0.8333, 0.4352], ["Si", 0.5, 0.3333, 0.4352], ["Si", 0.6667, 0.6667, 0.4352], ["Si", 0.8333, 0.0, 0.4352], ["Si", 0.6667, 0.1667, 0.4352], ["Si", 0.8333, 0.5, 0.4352], ["Si", 0.0, 0.8333, 0.4352], ["Si", 0.0, 0.3333, 0.4352], ["C", 1.0, 0.5, 0.4215], ["C", 0.1667, 0.8333, 0.4215], ["C", 0.0, 0.0, 0.4215], ["C", 0.1667, 0.3333, 0.4215], ["C", 0.3333, 0.6667, 0.4215], ["C", 0.3333, 0.1667, 0.4215], ["C", 0.5, 0.5, 0.4215], ["C", 0.6667, 0.8333, 0.4215], ["C", 0.5, 1.0, 0.4215], ["C", 0.6667, 0.3333, 0.4215], ["C", 0.8333, 0.6667, 0.4215], ["C", 0.8333, 0.1667, 0.4215], ["Si", 1.0, 0.5, 0.38], ["Si", 0.1667, 0.8333, 0.38], ["Si", 0.0, 0.0, 0.38], ["Si", 0.1667, 0.3333, 0.38], ["Si", 0.3333, 0.6667, 0.38], ["Si", 0.3333, 0.1667, 0.38], ["Si", 0.5, 0.5, 0.38], ["Si", 0.6667, 0.8333, 0.38], ["Si", 0.5, 1.0, 0.38], ["Si", 0.6667, 0.3333, 0.38], ["Si", 0.8333, 0.6667, 0.38], ["Si", 0.8333, 0.1667, 0.38], ["C", 0.1667, 0.6667, 0.3662], ["C", 0.3333, 0.0, 0.3662], ["C", 0.1667, 0.1667, 0.3662], ["C", 0.3333, 0.5, 0.3662], ["C", 0.5, 0.8333, 0.3662], ["C", 0.5, 0.3333, 0.3662], ["C", 0.6667, 0.6667, 0.3662], ["C", 0.8333, 0.0, 0.3662], ["C", 0.6667, 0.1667, 0.3662], ["C", 0.8333, 0.5, 0.3662], ["C", 0.0, 0.8333, 0.3662], ["C", 0.0, 0.3333, 0.3662], ["H", 0.1667, 0.6667, 0.3427], ["H", 0.3333, 0.0, 0.3427], ["H", 0.1667, 0.1667, 0.3427], ["H", 0.3333, 0.5, 0.3427], ["H", 0.5, 0.8333, 0.3427], ["H", 0.5, 0.3333, 0.3427], ["H", 0.6667, 0.6667, 0.3427], ["H", 0.8333, 0.0, 0.3427], ["H", 0.6667, 0.1667, 0.3427], ["H", 0.8333, 0.5, 0.3427], ["H", 0.0, 0.8333, 0.3427], ["H", 0.0, 0.3333, 0.3427], ["Si", 0.0024, 0.505, 0.9982], ["Si", 0.1685, 0.8381, 0.0007], ["Si", 0.0031, 0.0045, 0.9993], ["Si", 0.1728, 0.3409, 0.9988], ["Si", 0.3341, 0.6634, 0.0018], ["Si", 0.339, 0.1698, 0.0002], ["Si", 0.495, 0.501, 0.0009], ["Si", 0.6684, 0.8344, 0.0018], ["Si", 0.5023, 0.9989, 0.9983], ["Si", 0.6619, 0.3312, 0.0008], ["Si", 0.8282, 0.6718, 0.9993], ["Si", 0.8353, 0.1698, 0.9987], ["C", 0.1676, 0.6692, 0.0131], ["C", 0.3365, 0.002, 0.0135], ["C", 0.1702, 0.1705, 0.0122], ["C", 0.3329, 0.5001, 0.0159], ["C", 0.5007, 0.8337, 0.0137], ["C", 0.5003, 0.3369, 0.0145], ["C", 0.6641, 0.6662, 0.0146], ["C", 0.8357, 0.0027, 0.0134], ["C", 0.6668, 0.1669, 0.0134], ["C", 0.8327, 0.503, 0.0112], ["C", 0.9988, 0.8347, 0.0131], ["C", 0.0031, 0.3382, 0.0122], ["Si", 0.1665, 0.6666, 0.0551], ["Si", 0.3344, 0.0005, 0.0551], ["Si", 0.1673, 0.1676, 0.0546], ["Si", 0.3331, 0.4996, 0.0561], ["Si", 0.5002, 0.8337, 0.0553], ["Si", 0.4997, 0.3338, 0.0556], ["Si", 0.6661, 0.6663, 0.0557], ["Si", 0.834, 0.0008, 0.0551], ["Si", 0.6664, 0.1663, 0.0549], ["Si", 0.8334, 0.5005, 0.0545], ["Si", 0.9995, 0.8336, 0.055], ["Si", 0.0008, 0.3345, 0.0544], ["C", 0.1667, 0.5, 0.0689], ["C", 0.3333, 0.8333, 0.0689], ["C", 0.1667, 1.0, 0.0689], ["C", 0.3333, 0.3333, 0.0689], ["C", 0.5, 0.6667, 0.0689], ["C", 0.5, 0.1667, 0.0689], ["C", 0.6667, 0.5, 0.0689], ["C", 0.8333, 0.8333, 0.0689], ["C", 0.6667, 1.0, 0.0689], ["C", 0.8333, 0.3333, 0.0689], ["C", 0.0, 0.6667, 0.0689], ["C", 0.0, 0.1667, 0.0689], ["Si", 0.1667, 0.5, 0.1104], ["Si", 0.3333, 0.8333, 0.1104], ["Si", 0.1667, 1.0, 0.1104], ["Si", 0.3333, 0.3333, 0.1104], ["Si", 0.5, 0.6667, 0.1104], ["Si", 0.5, 0.1667, 0.1104], ["Si", 0.6667, 0.5, 0.1104], ["Si", 0.8333, 0.8333, 0.1104], ["Si", 0.6667, 1.0, 0.1104], ["Si", 0.8333, 0.3333, 0.1104], ["Si", 0.0, 0.6667, 0.1104], ["Si", 0.0, 0.1667, 0.1104], ["C", 0.1667, 0.6667, 0.1242], ["C", 0.3333, 0.0, 0.1242], ["C", 0.1667, 0.1667, 0.1242], ["C", 0.3333, 0.5, 0.1242], ["C", 0.5, 0.8333, 0.1242], ["C", 0.5, 0.3333, 0.1242], ["C", 0.6667, 0.6667, 0.1242], ["C", 0.8333, 0.0, 0.1242], ["C", 0.6667, 0.1667, 0.1242], ["C", 0.8333, 0.5, 0.1242], ["C", 0.0, 0.8333, 0.1242], ["C", 0.0, 0.3333, 0.1242], ["Si", 0.1667, 0.6667, 0.1656], ["Si", 0.3333, 0.0, 0.1656], ["Si", 0.1667, 0.1667, 0.1656], ["Si", 0.3333, 0.5, 0.1656], ["Si", 0.5, 0.8333, 0.1656], ["Si", 0.5, 0.3333, 0.1656], ["Si", 0.6667, 0.6667, 0.1656], ["Si", 0.8333, 0.0, 0.1656], ["Si", 0.6667, 0.1667, 0.1656], ["Si", 0.8333, 0.5, 0.1656], ["Si", 0.0, 0.8333, 0.1656], ["Si", 0.0, 0.3333, 0.1656], ["C", 1.0, 0.5, 0.1793], ["C", 0.1667, 0.8333, 0.1793], ["C", 0.0, 0.0, 0.1793], ["C", 0.1667, 0.3333, 0.1793], ["C", 0.3333, 0.6667, 0.1793], ["C", 0.3333, 0.1667, 0.1793], ["C", 0.5, 0.5, 0.1793], ["C", 0.6667, 0.8333, 0.1793], ["C", 0.5, 1.0, 0.1793], ["C", 0.6667, 0.3333, 0.1793], ["C", 0.8333, 0.6667, 0.1793], ["C", 0.8333, 0.1667, 0.1793], ["Si", 1.0, 0.5, 0.2208], ["Si", 0.1667, 0.8333, 0.2208], ["Si", 0.0, 0.0, 0.2208], ["Si", 0.1667, 0.3333, 0.2208], ["Si", 0.3333, 0.6667, 0.2208], ["Si", 0.3333, 0.1667, 0.2208], ["Si", 0.5, 0.5, 0.2208], ["Si", 0.6667, 0.8333, 0.2208], ["Si", 0.5, 1.0, 0.2208], ["Si", 0.6667, 0.3333, 0.2208], ["Si", 0.8333, 0.6667, 0.2208], ["Si", 0.8333, 0.1667, 0.2208], ["C", 0.1667, 0.6667, 0.2346], ["C", 0.3333, 0.0, 0.2346], ["C", 0.1667, 0.1667, 0.2346], ["C", 0.3333, 0.5, 0.2346], ["C", 0.5, 0.8333, 0.2346], ["C", 0.5, 0.3333, 0.2346], ["C", 0.6667, 0.6667, 0.2346], ["C", 0.8333, 0.0, 0.2346], ["C", 0.6667, 0.1667, 0.2346], ["C", 0.8333, 0.5, 0.2346], ["C", 0.0, 0.8333, 0.2346], ["C", 0.0, 0.3333, 0.2346], ["H", 0.1667, 0.6667, 0.2581], ["H", 0.3333, 0.0, 0.2581], ["H", 0.1667, 0.1667, 0.2581], ["H", 0.3333, 0.5, 0.2581], ["H", 0.5, 0.8333, 0.2581], ["H", 0.5, 0.3333, 0.2581], ["H", 0.6667, 0.6667, 0.2581], ["H", 0.8333, 0.0, 0.2581], ["H", 0.6667, 0.1667, 0.2581], ["H", 0.8333, 0.5, 0.2581], ["H", 0.0, 0.8333, 0.2581], ["H", 0.0, 0.3333, 0.2581], ["O", 0.3368, 0.7053, 0.6374], ["La", 0.4806, 0.8064, 0.9284], ["O", 0.8324, 0.2004, 0.6346], ["La", 0.2403, 0.0339, 0.6794], ["O", 0.6198, 0.2268, 0.7091], ["B", 0.2025, 0.9702, 0.7448], ["O", 0.7465, 0.8806, 0.7667], ["O", 0.43, 0.3607, 0.7808], ["O", 0.0934, 0.7033, 0.9232], ["O", 0.0334, 0.869, 0.8309], ["O", 0.1431, 0.6101, 0.7158], ["O", 0.9955, 0.7818, 0.6794], ["La", 0.1742, 0.4317, 0.6844], ["O", 0.7412, 0.0835, 0.8104], ["O", 0.1311, 0.8216, 0.6362], ["O", 0.2641, 0.0753, 0.8416], ["La", 0.6521, 0.5889, 0.7745], ["La", 0.9906, 0.9533, 0.7841], ["O", 0.8815, 0.2027, 0.8762], ["O", 0.4824, 0.9714, 0.6356], ["O", 0.3346, 0.6372, 0.9662], ["La", 0.373, 0.7872, 0.7341], ["O", 0.7796, 0.4178, 0.8877], ["O", 0.2746, 0.3957, 0.7274], ["O", 0.6404, 0.9873, 0.9031], ["La", 0.7442, 0.2131, 0.9237], ["O", 0.3543, 0.5268, 0.9222], ["O", 0.7081, 0.4275, 0.8085], ["B", 0.3549, 0.0219, 0.8332], ["O", 0.2631, 0.6784, 0.7849], ["O", 0.4523, 0.6108, 0.7507], ["O", 0.7496, 0.4053, 0.7582], ["O", 0.9741, 0.4661, 0.6361], ["La", 0.943, 0.6321, 0.7261], ["La", 0.4862, 0.1873, 0.7626], ["B", 0.5012, 0.3223, 0.6469], ["O", 0.5063, 0.9885, 0.9627], ["O", 0.4727, 0.5028, 0.9648], ["O", 0.0087, 0.0052, 0.6375], ["La", 0.44, 0.3518, 0.8347], ["O", 0.8064, 0.689, 0.963], ["B", 0.9952, 0.758, 0.6509], ["La", 0.8257, 0.9581, 0.8814], ["O", 0.6728, 0.8213, 0.9654], ["O", 0.9972, 0.4625, 0.9111], ["O", 0.8635, 0.6827, 0.6357], ["O", 0.5116, 0.4644, 0.6372], ["La", 0.1486, 0.3208, 0.8824], ["O", 0.0223, 0.1821, 0.7711], ["B", 0.4966, 0.2278, 0.9499], ["La", 0.5528, 0.4702, 0.9094], ["La", 0.6796, 0.0661, 0.6802], ["O", 0.491, 0.1265, 0.8244], ["O", 0.8383, 0.1735, 0.9638], ["La", 0.5067, 0.8662, 0.8097], ["O", 0.74, 0.7383, 0.7264], ["O", 0.049, 0.0773, 0.8533], ["O", 0.0785, 0.9153, 0.9234], ["B", 0.6157, 0.3403, 0.6958], ["O", 0.9223, 0.6949, 0.7779], ["O", 0.7053, 0.7422, 0.9204], ["O", 0.1613, 0.3509, 0.6368], ["O", 0.2055, 0.3729, 0.9634], ["B", 0.9254, 0.4753, 0.8847], ["O", 0.9961, 0.5115, 0.8588], ["O", 0.8473, 0.988, 0.6762], ["O", 0.7117, 0.4848, 0.6978], ["O", 0.4883, 0.2975, 0.678], ["O", 0.9084, 0.3185, 0.6793], ["B", 0.7324, 0.7508, 0.9494], ["O", 0.3095, 0.8782, 0.8329], ["B", 0.7954, 0.421, 0.787], ["O", 0.6572, 0.9126, 0.7209], ["O", 0.1044, 0.1423, 0.681], ["B", 0.0353, 0.5638, 0.9335], ["B", 0.3952, 0.5294, 0.7256], ["O", 0.3635, 0.327, 0.882], ["La", 0.2291, 0.4201, 0.7824], ["O", 0.0035, 0.5182, 0.9617], ["B", 0.1114, 0.8248, 0.9382], ["B", 0.4058, 0.8386, 0.6517], ["La", 0.0794, 0.6755, 0.8152], ["B", 0.7144, 0.8439, 0.7373], ["O", 0.6162, 0.8097, 0.8519], ["O", 0.911, 0.4017, 0.7945], ["O", 0.0668, 0.9032, 0.7342], ["La", 0.7719, 0.2666, 0.8408], ["O", 0.5261, 0.9923, 0.7658], ["O", 0.3664, 0.1773, 0.9642], ["O", 0.6286, 0.3178, 0.6354], ["O", 0.239, 0.3822, 0.831], ["O", 0.4371, 0.5967, 0.6984], ["La", 0.8014, 0.1473, 0.7642], ["B", 0.1118, 0.0025, 0.844], ["B", 0.0445, 0.0183, 0.9346], ["O", 0.3619, 0.1943, 0.6351], ["O", 0.5133, 0.2235, 0.9211], ["B", 0.5902, 0.6753, 0.8435], ["O", 0.2348, 0.016, 0.7734], ["O", 0.606, 0.5816, 0.8611], ["La", 0.6783, 0.6905, 0.6762], ["O", 0.5428, 0.6354, 0.8145], ["O", 0.4104, 0.862, 0.6805], ["O", 0.3196, 0.0041, 0.7261], ["O", 0.0251, 0.1023, 0.9156], ["B", 0.9065, 0.3328, 0.6503], ["O", 0.0083, 0.0086, 0.9638], ["B", 0.9823, 0.0504, 0.6657], ["O", 0.6437, 0.8171, 0.637], ["O", 0.1702, 0.8487, 0.9651], ["O", 0.6331, 0.3144, 0.9647], ["B", 0.3345, 0.5014, 0.9529]]}, "structure_after_r2scan": {"lattice_angstrom": [[9.228, 5.328, 0.0], [-9.228, 5.328, 0.0], [0.0, 0.0, 45.614]], "sites_fractional": [["Si", 0.9945, 0.4919, 0.6003], ["Si", 0.1594, 0.8293, 0.5996], ["Si", 0.0012, 0.0027, 0.6015], ["Si", 0.1657, 0.335, 0.602], ["Si", 0.334, 0.67, 0.6012], ["Si", 0.3346, 0.1694, 0.5996], ["Si", 0.5004, 0.4934, 0.6019], ["Si", 0.6626, 0.8302, 0.6027], ["Si", 0.496, 0.9937, 0.5997], ["Si", 0.659, 0.3295, 0.6001], ["Si", 0.8359, 0.6668, 0.5995], ["Si", 0.8326, 0.1702, 0.5993], ["C", 0.1626, 0.6628, 0.5879], ["C", 0.3294, 0.997, 0.5877], ["C", 0.1665, 0.1679, 0.5875], ["C", 0.3356, 0.5021, 0.5889], ["C", 0.4993, 0.8314, 0.5862], ["C", 0.4979, 0.332, 0.585], ["C", 0.6663, 0.6645, 0.5885], ["C", 0.8316, 0.9998, 0.5887], ["C", 0.6621, 0.1636, 0.5871], ["C", 0.8303, 0.4968, 0.5872], ["C", 0.9983, 0.8353, 0.5861], ["C", 0.9997, 0.332, 0.5858], ["Si", 0.1658, 0.6654, 0.5458], ["Si", 0.3324, 0.9993, 0.5457], ["Si", 0.1665, 0.1671, 0.5459], ["Si", 0.3342, 0.5005, 0.5465], ["Si", 0.5002, 0.8327, 0.5454], ["Si", 0.4996, 0.3335, 0.5448], ["Si", 0.6661, 0.666, 0.5462], ["Si", 0.833, 0.9998, 0.5463], ["Si", 0.6655, 0.1659, 0.5455], ["Si", 0.8324, 0.499, 0.5456], ["Si", 0.9998, 0.8342, 0.5452], ["Si", 0.0003, 0.3331, 0.5452], ["C", 0.1667, 0.5, 0.5319], ["C", 0.3333, 0.8333, 0.5319], ["C", 0.1667, 1.0, 0.5319], ["C", 0.3333, 0.3333, 0.5319], ["C", 0.5, 0.6667, 0.5319], ["C", 0.5, 0.1667, 0.5319], ["C", 0.6667, 0.5, 0.5319], ["C", 0.8333, 0.8333, 0.5319], ["C", 0.6667, 1.0, 0.5319], ["C", 0.8333, 0.3333, 0.5319], ["C", 0.0, 0.6667, 0.5319], ["C", 0.0, 0.1667, 0.5319], ["Si", 0.1667, 0.5, 0.4904], ["Si", 0.3333, 0.8333, 0.4904], ["Si", 0.1667, 1.0, 0.4904], ["Si", 0.3333, 0.3333, 0.4904], ["Si", 0.5, 0.6667, 0.4904], ["Si", 0.5, 0.1667, 0.4904], ["Si", 0.6667, 0.5, 0.4904], ["Si", 0.8333, 0.8333, 0.4904], ["Si", 0.6667, 1.0, 0.4904], ["Si", 0.8333, 0.3333, 0.4904], ["Si", 0.0, 0.6667, 0.4904], ["Si", 0.0, 0.1667, 0.4904], ["C", 0.1667, 0.6667, 0.4766], ["C", 0.3333, 0.0, 0.4766], ["C", 0.1667, 0.1667, 0.4766], ["C", 0.3333, 0.5, 0.4766], ["C", 0.5, 0.8333, 0.4766], ["C", 0.5, 0.3333, 0.4766], ["C", 0.6667, 0.6667, 0.4766], ["C", 0.8333, 0.0, 0.4766], ["C", 0.6667, 0.1667, 0.4766], ["C", 0.8333, 0.5, 0.4766], ["C", 0.0, 0.8333, 0.4766], ["C", 0.0, 0.3333, 0.4766], ["Si", 0.1667, 0.6667, 0.4352], ["Si", 0.3333, 0.0, 0.4352], ["Si", 0.1667, 0.1667, 0.4352], ["Si", 0.3333, 0.5, 0.4352], ["Si", 0.5, 0.8333, 0.4352], ["Si", 0.5, 0.3333, 0.4352], ["Si", 0.6667, 0.6667, 0.4352], ["Si", 0.8333, 0.0, 0.4352], ["Si", 0.6667, 0.1667, 0.4352], ["Si", 0.8333, 0.5, 0.4352], ["Si", 0.0, 0.8333, 0.4352], ["Si", 0.0, 0.3333, 0.4352], ["C", 1.0, 0.5, 0.4215], ["C", 0.1667, 0.8333, 0.4215], ["C", 0.0, 0.0, 0.4215], ["C", 0.1667, 0.3333, 0.4215], ["C", 0.3333, 0.6667, 0.4215], ["C", 0.3333, 0.1667, 0.4215], ["C", 0.5, 0.5, 0.4215], ["C", 0.6667, 0.8333, 0.4215], ["C", 0.5, 1.0, 0.4215], ["C", 0.6667, 0.3333, 0.4215], ["C", 0.8333, 0.6667, 0.4215], ["C", 0.8333, 0.1667, 0.4215], ["Si", 1.0, 0.5, 0.38], ["Si", 0.1667, 0.8333, 0.38], ["Si", 0.0, 0.0, 0.38], ["Si", 0.1667, 0.3333, 0.38], ["Si", 0.3333, 0.6667, 0.38], ["Si", 0.3333, 0.1667, 0.38], ["Si", 0.5, 0.5, 0.38], ["Si", 0.6667, 0.8333, 0.38], ["Si", 0.5, 1.0, 0.38], ["Si", 0.6667, 0.3333, 0.38], ["Si", 0.8333, 0.6667, 0.38], ["Si", 0.8333, 0.1667, 0.38], ["C", 0.1667, 0.6667, 0.3662], ["C", 0.3333, 0.0, 0.3662], ["C", 0.1667, 0.1667, 0.3662], ["C", 0.3333, 0.5, 0.3662], ["C", 0.5, 0.8333, 0.3662], ["C", 0.5, 0.3333, 0.3662], ["C", 0.6667, 0.6667, 0.3662], ["C", 0.8333, 0.0, 0.3662], ["C", 0.6667, 0.1667, 0.3662], ["C", 0.8333, 0.5, 0.3662], ["C", 0.0, 0.8333, 0.3662], ["C", 0.0, 0.3333, 0.3662], ["H", 0.1667, 0.6667, 0.3427], ["H", 0.3333, 0.0, 0.3427], ["H", 0.1667, 0.1667, 0.3427], ["H", 0.3333, 0.5, 0.3427], ["H", 0.5, 0.8333, 0.3427], ["H", 0.5, 0.3333, 0.3427], ["H", 0.6667, 0.6667, 0.3427], ["H", 0.8333, 0.0, 0.3427], ["H", 0.6667, 0.1667, 0.3427], ["H", 0.8333, 0.5, 0.3427], ["H", 0.0, 0.8333, 0.3427], ["H", 0.0, 0.3333, 0.3427], ["Si", 0.0024, 0.5028, 0.9985], ["Si", 0.1683, 0.8365, 0.0005], ["Si", 0.0036, 0.0037, 0.9998], ["Si", 0.1736, 0.3397, 0.9989], ["Si", 0.3349, 0.6625, 0.0015], ["Si", 0.3403, 0.1684, 0.0], ["Si", 0.4965, 0.5001, 0.0012], ["Si", 0.6698, 0.8335, 0.0021], ["Si", 0.5029, 0.9969, 0.9982], ["Si", 0.6634, 0.3302, 0.0011], ["Si", 0.8293, 0.6704, 0.9999], ["Si", 0.836, 0.1688, 0.9992], ["C", 0.1681, 0.6682, 0.013], ["C", 0.3364, 0.0001, 0.0134], ["C", 0.1715, 0.1697, 0.0123], ["C", 0.3337, 0.4996, 0.016], ["C", 0.5015, 0.8322, 0.0137], ["C", 0.5012, 0.3358, 0.0146], ["C", 0.6651, 0.6653, 0.0149], ["C", 0.8365, 0.0019, 0.0138], ["C", 0.6672, 0.1657, 0.0137], ["C", 0.8336, 0.5019, 0.0115], ["C", 0.9996, 0.8339, 0.0134], ["C", 0.0039, 0.3371, 0.0126], ["Si", 0.1668, 0.6665, 0.0549], ["Si", 0.3343, 0.0001, 0.0549], ["Si", 0.1677, 0.1675, 0.0545], ["Si", 0.3332, 0.4996, 0.056], ["Si", 0.5002, 0.8333, 0.0552], ["Si", 0.4998, 0.3337, 0.0555], ["Si", 0.666, 0.6659, 0.0557], ["Si", 0.834, 0.0006, 0.0551], ["Si", 0.6663, 0.1659, 0.0549], ["Si", 0.8334, 0.5003, 0.0545], ["Si", 0.9996, 0.8333, 0.055], ["Si", 0.0011, 0.3343, 0.0544], ["C", 0.1667, 0.5, 0.0689], ["C", 0.3333, 0.8333, 0.0689], ["C", 0.1667, 1.0, 0.0689], ["C", 0.3333, 0.3333, 0.0689], ["C", 0.5, 0.6667, 0.0689], ["C", 0.5, 0.1667, 0.0689], ["C", 0.6667, 0.5, 0.0689], ["C", 0.8333, 0.8333, 0.0689], ["C", 0.6667, 1.0, 0.0689], ["C", 0.8333, 0.3333, 0.0689], ["C", 0.0, 0.6667, 0.0689], ["C", 0.0, 0.1667, 0.0689], ["Si", 0.1667, 0.5, 0.1104], ["Si", 0.3333, 0.8333, 0.1104], ["Si", 0.1667, 1.0, 0.1104], ["Si", 0.3333, 0.3333, 0.1104], ["Si", 0.5, 0.6667, 0.1104], ["Si", 0.5, 0.1667, 0.1104], ["Si", 0.6667, 0.5, 0.1104], ["Si", 0.8333, 0.8333, 0.1104], ["Si", 0.6667, 1.0, 0.1104], ["Si", 0.8333, 0.3333, 0.1104], ["Si", 0.0, 0.6667, 0.1104], ["Si", 0.0, 0.1667, 0.1104], ["C", 0.1667, 0.6667, 0.1242], ["C", 0.3333, 0.0, 0.1242], ["C", 0.1667, 0.1667, 0.1242], ["C", 0.3333, 0.5, 0.1242], ["C", 0.5, 0.8333, 0.1242], ["C", 0.5, 0.3333, 0.1242], ["C", 0.6667, 0.6667, 0.1242], ["C", 0.8333, 0.0, 0.1242], ["C", 0.6667, 0.1667, 0.1242], ["C", 0.8333, 0.5, 0.1242], ["C", 0.0, 0.8333, 0.1242], ["C", 0.0, 0.3333, 0.1242], ["Si", 0.1667, 0.6667, 0.1656], ["Si", 0.3333, 0.0, 0.1656], ["Si", 0.1667, 0.1667, 0.1656], ["Si", 0.3333, 0.5, 0.1656], ["Si", 0.5, 0.8333, 0.1656], ["Si", 0.5, 0.3333, 0.1656], ["Si", 0.6667, 0.6667, 0.1656], ["Si", 0.8333, 0.0, 0.1656], ["Si", 0.6667, 0.1667, 0.1656], ["Si", 0.8333, 0.5, 0.1656], ["Si", 0.0, 0.8333, 0.1656], ["Si", 0.0, 0.3333, 0.1656], ["C", 1.0, 0.5, 0.1793], ["C", 0.1667, 0.8333, 0.1793], ["C", 0.0, 0.0, 0.1793], ["C", 0.1667, 0.3333, 0.1793], ["C", 0.3333, 0.6667, 0.1793], ["C", 0.3333, 0.1667, 0.1793], ["C", 0.5, 0.5, 0.1793], ["C", 0.6667, 0.8333, 0.1793], ["C", 0.5, 1.0, 0.1793], ["C", 0.6667, 0.3333, 0.1793], ["C", 0.8333, 0.6667, 0.1793], ["C", 0.8333, 0.1667, 0.1793], ["Si", 1.0, 0.5, 0.2208], ["Si", 0.1667, 0.8333, 0.2208], ["Si", 0.0, 0.0, 0.2208], ["Si", 0.1667, 0.3333, 0.2208], ["Si", 0.3333, 0.6667, 0.2208], ["Si", 0.3333, 0.1667, 0.2208], ["Si", 0.5, 0.5, 0.2208], ["Si", 0.6667, 0.8333, 0.2208], ["Si", 0.5, 1.0, 0.2208], ["Si", 0.6667, 0.3333, 0.2208], ["Si", 0.8333, 0.6667, 0.2208], ["Si", 0.8333, 0.1667, 0.2208], ["C", 0.1667, 0.6667, 0.2346], ["C", 0.3333, 0.0, 0.2346], ["C", 0.1667, 0.1667, 0.2346], ["C", 0.3333, 0.5, 0.2346], ["C", 0.5, 0.8333, 0.2346], ["C", 0.5, 0.3333, 0.2346], ["C", 0.6667, 0.6667, 0.2346], ["C", 0.8333, 0.0, 0.2346], ["C", 0.6667, 0.1667, 0.2346], ["C", 0.8333, 0.5, 0.2346], ["C", 0.0, 0.8333, 0.2346], ["C", 0.0, 0.3333, 0.2346], ["H", 0.1667, 0.6667, 0.2581], ["H", 0.3333, 0.0, 0.2581], ["H", 0.1667, 0.1667, 0.2581], ["H", 0.3333, 0.5, 0.2581], ["H", 0.5, 0.8333, 0.2581], ["H", 0.5, 0.3333, 0.2581], ["H", 0.6667, 0.6667, 0.2581], ["H", 0.8333, 0.0, 0.2581], ["H", 0.6667, 0.1667, 0.2581], ["H", 0.8333, 0.5, 0.2581], ["H", 0.0, 0.8333, 0.2581], ["H", 0.0, 0.3333, 0.2581], ["O", 0.3406, 0.7001, 0.6374], ["La", 0.4869, 0.8048, 0.9282], ["O", 0.8354, 0.2, 0.6352], ["La", 0.2458, 0.0211, 0.6789], ["O", 0.6256, 0.2201, 0.7068], ["B", 0.2252, 0.953, 0.7425], ["O", 0.7648, 0.8718, 0.7659], ["O", 0.4534, 0.3467, 0.7816], ["O", 0.0759, 0.6939, 0.9239], ["O", 0.0521, 0.8636, 0.8281], ["O", 0.1598, 0.5951, 0.7174], ["O", 0.9979, 0.7686, 0.6792], ["La", 0.1879, 0.4161, 0.6851], ["O", 0.7607, 0.0682, 0.8121], ["O", 0.1333, 0.8174, 0.6361], ["O", 0.281, 0.0644, 0.842], ["La", 0.6714, 0.5778, 0.7748], ["La", 0.0142, 0.9419, 0.7807], ["O", 0.8962, 0.1966, 0.8761], ["O", 0.4825, 0.9683, 0.6362], ["O", 0.3372, 0.6362, 0.9659], ["La", 0.393, 0.7746, 0.7343], ["O", 0.7967, 0.4115, 0.8864], ["O", 0.2959, 0.3778, 0.7274], ["O", 0.6539, 0.9864, 0.9041], ["La", 0.7536, 0.2124, 0.9238], ["O", 0.3583, 0.5222, 0.9222], ["O", 0.738, 0.4281, 0.809], ["B", 0.3749, 0.0116, 0.8355], ["O", 0.2877, 0.6694, 0.7861], ["O", 0.4698, 0.5949, 0.751], ["O", 0.7643, 0.3854, 0.7585], ["O", 0.9762, 0.4656, 0.6365], ["La", 0.956, 0.6154, 0.7243], ["La", 0.5037, 0.1777, 0.759], ["B", 0.5005, 0.3198, 0.647], ["O", 0.5072, 0.9842, 0.9628], ["O", 0.4757, 0.5025, 0.9651], ["O", 0.0163, 0.0028, 0.6373], ["La", 0.4607, 0.3389, 0.8356], ["O", 0.8083, 0.6863, 0.9636], ["B", 0.9971, 0.7512, 0.6505], ["La", 0.835, 0.9527, 0.8818], ["O", 0.6762, 0.8201, 0.9657], ["O", 0.0096, 0.4593, 0.9117], ["O", 0.8644, 0.6802, 0.6357], ["O", 0.5098, 0.4625, 0.6376], ["La", 0.1619, 0.312, 0.8815], ["O", 0.0451, 0.1705, 0.7714], ["B", 0.5024, 0.2242, 0.9502], ["La", 0.5587, 0.4679, 0.9107], ["La", 0.6893, 0.0583, 0.6796], ["O", 0.5151, 0.1174, 0.8294], ["O", 0.8402, 0.1723, 0.9644], ["La", 0.5253, 0.8561, 0.8108], ["O", 0.7599, 0.7276, 0.7264], ["O", 0.0639, 0.0607, 0.8553], ["O", 0.0708, 0.9103, 0.924], ["B", 0.6199, 0.3348, 0.6944], ["O", 0.9448, 0.6813, 0.7752], ["O", 0.7107, 0.7412, 0.9209], ["O", 0.1581, 0.3434, 0.6368], ["O", 0.2087, 0.3716, 0.9637], ["B", 0.9431, 0.4704, 0.8844], ["O", 0.0192, 0.5078, 0.859], ["O", 0.8604, 0.9878, 0.6765], ["O", 0.7166, 0.478, 0.6974], ["O", 0.4894, 0.2943, 0.6781], ["O", 0.9237, 0.3183, 0.6797], ["B", 0.7362, 0.7495, 0.95], ["O", 0.3288, 0.8676, 0.8347], ["B", 0.8161, 0.4098, 0.7869], ["O", 0.6676, 0.8925, 0.7197], ["O", 0.1165, 0.1367, 0.6811], ["B", 0.0337, 0.5572, 0.9339], ["B", 0.4115, 0.5144, 0.7257], ["O", 0.3777, 0.3215, 0.8826], ["La", 0.25, 0.4087, 0.7825], ["O", 0.002, 0.5116, 0.9622], ["B", 0.1016, 0.8178, 0.9386], ["B", 0.4159, 0.8323, 0.6516], ["La", 0.0996, 0.6678, 0.8144], ["B", 0.7308, 0.8319, 0.7367], ["O", 0.6164, 0.7899, 0.8548], ["O", 0.9305, 0.3879, 0.7943], ["O", 0.091, 0.8957, 0.7311], ["La", 0.7893, 0.2599, 0.841], ["O", 0.55, 0.9897, 0.7662], ["O", 0.3716, 0.1755, 0.9642], ["O", 0.6294, 0.3184, 0.6356], ["O", 0.2606, 0.3694, 0.8306], ["O", 0.4487, 0.5853, 0.6989], ["La", 0.8221, 0.1372, 0.7662], ["B", 0.1276, 0.9921, 0.8433], ["B", 0.0443, 0.0176, 0.9354], ["O", 0.3623, 0.1916, 0.6353], ["O", 0.5221, 0.2199, 0.9215], ["B", 0.6054, 0.6634, 0.8448], ["O", 0.2562, 0.9901, 0.7714], ["O", 0.6225, 0.5691, 0.8621], ["La", 0.6869, 0.6875, 0.6766], ["O", 0.5726, 0.632, 0.815], ["O", 0.4287, 0.8517, 0.6806], ["O", 0.3409, 0.9878, 0.7236], ["O", 0.0309, 0.1061, 0.9166], ["B", 0.9166, 0.333, 0.6507], ["O", 0.0081, 0.0073, 0.9644], ["B", 0.9938, 0.0483, 0.6654], ["O", 0.6474, 0.8203, 0.6379], ["O", 0.1681, 0.8452, 0.9649], ["O", 0.6376, 0.3132, 0.965], ["B", 0.3372, 0.4991, 0.9529]]}, "definitions": "The barrier for holes is the channel's valence edge less the insulator's, and that for electrons is the insulator's conduction edge less the channel's. By our own rule, the glass's valence edge passes over one filled level for every 20 anions, which in oxides usually puts it 0.2 to 0.7 eV under the highest, and with nitrogen can put it further. Its conduction edge passes over up to as many empty levels that are spread over fewer than ten atoms.", "run_times": ["r²SCAN and HSE06 on the channel's crystal (8 atoms): 8 s on 16 vCPUs (Intel Xeon).", "melt, quench and vibrations of the glass with PET-MAD, 6 runs (105 atoms): 2,543 to 3,599 s each on 4 vCPUs (AMD EPYC).", "r²SCAN relaxation of the glass in the DFT code, 6 runs (105 atoms): 509 to 1,582 s each on 16 vCPUs (AMD EPYC, Intel Xeon).", "levels of the glass in the DFT code, once with HSE06 and twice with dielectric-dependent PBE0, 6 runs (105 atoms): 310 to 677 s each on 16 vCPUs (AMD EPYC, Intel Xeon).", "melt and quench of the insulator on the channel with PET-MAD, 10 runs (280 atoms): 1,068 to 3,169 s each on 16 vCPUs (AMD EPYC, Intel Xeon).", "r²SCAN relaxation of the stack in the DFT code, 10 runs (376 atoms): 265 to 676 s each on 16 vCPUs (Intel Xeon)."]}